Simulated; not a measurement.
{"formula": "C16H14N2O4", "space_group": "P-1", "property": "electric field gradients and quadrupole couplings", "method": {"name": "r²SCAN+rVV10", "program": "dft", "known_error": "In our tests on 74 crystals, 83 quadrupole couplings of various elements lay typically 10% from the measured ones, and within 25% four times in five, though small ones can be far off."}, "notes": ["The gradients are for atoms at rest. Vzz is the tensor's principal value of largest size. A coupling is the size of eQVzz/h, for the isotope's tabulated quadrupole moment Q (Stone, IAEA, INDC(NDS)-0833, 2021). A site's number counts its element's sites in the structure's order.", "Our tests had no ²H, and no ¹⁴N in a molecule. Where water or a CH₃, NH₃ or NH₄ group turns, a measured coupling is an average, and can be far smaller.", "The remaining notes are on the crystal's structure and ground state.", "In a crystal of molecules, the gap in r²SCAN+rVV10 was typically 35 to 45% narrower than by G₀W₀ in our tests."], "caution": "Some of these results are doubtful; see the notes after them.", "structure": {"cell": {"a": 5.899, "b": 7.501, "c": 8.096, "alpha": 93.99, "beta": 93.9, "gamma": 113.04}, "sites": [["C", "2i", 0.0012, 0.217, 0.4082], ["C", "2i", 0.0793, 0.951, 0.5213], ["C", "2i", 0.166, 0.6881, 0.6409], ["C", "2i", 0.2212, 0.2701, 0.9824], ["C", "2i", 0.295, 0.1335, 0.0476], ["C", "2i", 0.4417, 0.8288, 0.1692], ["C", "2i", 0.4637, 0.0766, 0.9693], ["C", "2i", 0.4749, 0.3068, 0.7737], ["H", "2i", 0.0891, 0.3152, 0.0409], ["H", "2i", 0.1928, 0.2857, 0.3818], ["H", "2i", 0.1801, 0.4798, 0.7723], ["H", "2i", 0.2186, 0.0722, 0.1581], ["H", "2i", 0.2723, 0.0178, 0.4966], ["H", "2i", 0.3081, 0.8607, 0.2371], ["H", "2i", 0.4579, 0.6229, 0.3361], ["O", "2i", 0.0611, 0.5461, 0.7341], ["O", "2i", 0.3774, 0.7358, 0.6018], ["N", "2i", 0.3063, 0.3537, 0.8463]], "relaxed_in": "r²SCAN+rVV10", "starting_structure": "a measured one from the Crystallography Open Database"}, "values": {"sites": {"C1": {"Vzz_1e21_V_per_m2": 2.75, "asymmetry": 0.55}, "C2": {"Vzz_1e21_V_per_m2": 4.0, "asymmetry": 0.3}, "C3": {"Vzz_1e21_V_per_m2": 3.5, "asymmetry": 0.81}, "C4": {"Vzz_1e21_V_per_m2": 3.03, "asymmetry": 0.71}, "C5": {"Vzz_1e21_V_per_m2": 2.98, "asymmetry": 0.08}, "C6": {"Vzz_1e21_V_per_m2": 2.92, "asymmetry": 0.11}, "C7": {"Vzz_1e21_V_per_m2": 3.25, "asymmetry": 0.37}, "C8": {"Vzz_1e21_V_per_m2": 3.25, "asymmetry": 0.72}, "H1": {"Vzz_1e21_V_per_m2": 2.72, "asymmetry": 0.08, "isotope": "2H", "quadrupole_coupling_size_MHz": 0.188, "highest_NQR_line_MHz": 0.145}, "H2": {"Vzz_1e21_V_per_m2": 2.76, "asymmetry": 0.06, "isotope": "2H", "quadrupole_coupling_size_MHz": 0.191, "highest_NQR_line_MHz": 0.146}, "H3": {"Vzz_1e21_V_per_m2": 1.42, "asymmetry": 0.2, "isotope": "2H", "quadrupole_coupling_size_MHz": 0.098, "highest_NQR_line_MHz": 0.079}, "H4": {"Vzz_1e21_V_per_m2": 2.92, "asymmetry": 0.08, "isotope": "2H", "quadrupole_coupling_size_MHz": 0.202, "highest_NQR_line_MHz": 0.155}, "H5": {"Vzz_1e21_V_per_m2": 2.66, "asymmetry": 0.02, "isotope": "2H", "quadrupole_coupling_size_MHz": 0.184, "highest_NQR_line_MHz": 0.139}, "H6": {"Vzz_1e21_V_per_m2": 2.91, "asymmetry": 0.07, "isotope": "2H", "quadrupole_coupling_size_MHz": 0.201, "highest_NQR_line_MHz": 0.155}, "H7": {"Vzz_1e21_V_per_m2": 2.77, "asymmetry": 0.06, "isotope": "2H", "quadrupole_coupling_size_MHz": 0.192, "highest_NQR_line_MHz": 0.147}, "O1": {"Vzz_1e21_V_per_m2": 11.7, "asymmetry": 0.04, "isotope": "17O", "quadrupole_coupling_size_MHz": 7.25, "highest_NQR_line_MHz": 2.17}, "O2": {"Vzz_1e21_V_per_m2": -14.3, "asymmetry": 0.17, "isotope": "17O", "quadrupole_coupling_size_MHz": 8.83, "highest_NQR_line_MHz": 2.63}, "N": {"Vzz_1e21_V_per_m2": -7.91, "asymmetry": 0.25, "Vzz_axis": "at 59° to its shortest bond (to C)", "isotope": "14N", "quadrupole_coupling_size_MHz": 3.91, "highest_NQR_line_MHz": 3.17}}}, "ground_state": {"method": "r²SCAN+rVV10", "program": "dft", "energy_above_hull_meV_per_atom": 215, "magnetic_order": "none"}, "notes_on_the_results": {"notes": ["By Löwdin's projections, N's p orbital along the axis of Vzz holds 1.53 electrons, and the two across it 1.18 each on average. These counts move charge from anions to cations, so they compare only between sites with like neighbours, and to about 0.03 electron. In our tests such counts followed large changes of a gradient, but not always those of about 10%.", "Where the asymmetry is near 1, Vzz's sign and axis say little.", "The remaining notes are on the crystal's structure and ground state.", "Its volume ends 7% smaller than in the measured structure from which it began. The calculation leaves out thermal and zero-point expansion."]}, "run_times": {"this_property": ["r²SCAN+rVV10 single point with electric field gradients (36 atoms, 140 k-points): 9 s on 16 vCPUs (AMD EPYC).", "r²SCAN+rVV10 single point (36 atoms, 140 k-points): 12 s on 16 vCPUs (AMD EPYC).", "Together these used 5.6 vCPU-minutes."]}}